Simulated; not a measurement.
{"formula": "ScC", "space_group": "Pnma", "property": "surface energy and work function", "of": {"face": "(2 1 0)", "termination": "C, with Sc at 0.75 Å beneath it as cut"}, "method": {"name": "r²SCAN on a slab", "program": "dft", "known_error": "In our r²SCAN tests, work functions were 0.2 eV too low on average and up to 0.7 (37 faces of 16 crystals), and five elements' mean surface energies within 21% of measurement; compounds' are untested."}, "notes": ["The surface stress is rough: in our test on one face of a metal, it went from 0.8 to 1.9 N/m with the mesh and the thickness.", "The cut breaks 35.6 Sc–Sc (3.03 to 3.67 Å) and 25.5 Sc–C (2.29 to 2.54 Å) bonds per nm², for the two new faces together.", "The slab is bare and stoichiometric. A learned potential (PET-OMat) chose its cut and starting positions, from which r²SCAN relaxed it. A reconstruction may have been missed, and no other thickness was tried."], "caution": "Some of these results are doubtful; see the notes after them.", "structure": {"cell": {"a": 6.002, "b": 4.715, "c": 7.026}, "sites": [["Sc", "4c", 0.0654, 0.25, 0.1437], ["Sc", "4c", 0.1074, 0.25, 0.5991], ["C", "8d", 0.2492, 0.0833, 0.8793]], "relaxed_in": "r²SCAN", "starting_structure": "a calculated one from the Alexandria database", "slab": {"atoms": 80, "thickness_A": 12.7, "surface_cell": {"a": 7.03, "b": 11.18, "gamma": 90.0}}}, "values": {"surface_energy_J_per_m2": 1.69, "work_function_eV": 3.47, "tensile_surface_stress_averaged_over_directions_N_per_m": 0.6, "outer_atoms_move_out_from_slab_middle_A": {"C": -0.47}}, "ground_state": {"method": "r²SCAN", "program": "dft", "energy_above_hull_meV_per_atom": 8, "magnetic_order": "none"}, "notes_on_the_results": {"notes": ["Those differ slightly, which adds to the error of any difference between the runs, and can by itself fail a check."]}, "run_times": {"this_property": ["The learned potential PET-OMat, first guess at the structure, which DFT may not use (16 atoms): 11 s on 4 vCPUs (AMD EPYC).", "The learned potential PET-OMat, screening and relaxations of candidate slabs, 3 runs (at most 112 atoms): from 81 s (1 face) to 5.8 min (14 faces) on 16 vCPUs (AMD EPYC), summing to 8.6 min.", "r²SCAN relaxation in a fixed cell, 3 runs (cell with vacuum): from 26 s (32 atoms, 48 k-points, 5 steps) to 1.8 min (80 atoms, 24 k-points, 6 steps) on 16 vCPUs (AMD EPYC), summing to 2.7 min.", "r²SCAN single point (80 atoms, 40 k-points, cell with vacuum): 5 s on one H100 GPU.", "r²SCAN single point, 3 runs: from 38 s (16 atoms, 1,080 k-points) to 93 s (16 atoms, 1,040 k-points) on 4 vCPUs, summing to 3.6 min.", "r²SCAN single point (16 atoms, 1,056 k-points): 18 s on 16 vCPUs (AMD EPYC).", "r²SCAN single point (32 atoms, 96 k-points, cell with vacuum): 38 s on 16 vCPUs (AMD EPYC).", "Together these used 3.5 vCPU-hours and 5 s of an H100.", "These runs were for 3 cuts of its faces together."]}}